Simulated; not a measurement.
{"formula": "BaSr2O3", "space_group": "Immm", "property": "point defect", "of": {"defect": "interstitial Ba"}, "method": {"name": "r²SCAN supercell at one k-point, searched from several starting structures in PBEsol, relaxed in VASP, given its energies by single points in our DFT code, corrected for its size, and set against HSE06's band edges", "program": "VASP 6.6.1 for the supercells' structures, with our DFT code for their energies, our DFT code for the band edges and the permittivity, and pydefect 0.10.1 for the correction", "known_error": "This sort of defect wasn't checked systematically, but donors' levels deeper than 0.1 eV were 0.4 eV from measured ones on average, and anion vacancies' 0.6 eV; formation energies were 0.5 eV off for Schottky and Frenkel pairs, nearly all in halides, and a like calculation of neutral oxygen vacancies was 0.8 eV off. All those tests but the oxygen vacancies' had VASP's energies for the supercells, and not our DFT code's. The cells weren't relaxed again in our DFT code, which would usually change the energies only slightly."}, "notes": ["Charges from +2 to 0 were calculated, in a supercell of 54 atoms whose images lie 11.2 Å apart. There, at one mean-value k-point, away from Γ, VASP relaxed 15 defect structures with PBEsol, and then, with r²SCAN, the best at each charge that the defect held. A relaxation stops, often at its first step in the second functional, once it is predicted to gain under 4 meV more in the first or 8 meV in the second, and that gain is counted. One that runs out of steps may have up to 50 meV left. The size correction (after Kumagai and Oba) uses a static permittivity of 24 to 33 by axis.", "The remaining notes are on the crystal's structure and ground state.", "The gap in r²SCAN is typically 20 to 30% too narrow, by our tests."], "caution": "Some of these results are doubtful; see the notes after them.", "structure": {"cell": {"a": 3.726, "b": 5.301, "c": 11.267}, "sites": [["Ba", "2a", 0, 0, 0], ["Sr", "4i", 0, 0, 0.3316], ["O", "2d", 0.5, 0, 0.5], ["O", "4j", 0.5, 0, 0.1783]], "relaxed_in": "r²SCAN", "starting_structure": "a calculated one from the Alexandria database"}, "values": {"host_band_gap_eV": 3.92, "stable_charges": null, "transition_levels": [{"charges": "+2/+1", "above_valence_band_eV": null, "below_conduction_band_eV": null}], "formation_energy_with_fermi_level_at_valence_band_top_eV": {"+2": -0.79, "+1": null}, "formation_energy_with_fermi_level_in_mid_gap_eV": 3.13, "growth_for_these_energies": {"favours_the_defect": "most", "chemical_potentials_from_elements_at_0_K_eV": {"Ba": -0.06}, "in_equilibrium_with": ["the phases into which the crystal would decompose, in its place", "solid BaO from the Materials Project", "solid Ba₂O from our own calculations"]}, "opposite_growth": {"chemical_potentials_from_elements_at_0_K_eV": {"Ba": -4.42}, "in_equilibrium_with": ["the phases into which the crystal would decompose, in its place", "O₂ gas at 1000 K and 1 bar", "solid BaO from the Materials Project"], "adds_to_formation_energy_eV": 4.36}}, "ground_state": {"method": "r²SCAN", "program": "our DFT code", "energy_above_hull_meV_per_atom": 25, "magnetic_order": "none"}, "notes_on_the_results": {"notes": ["Aligned by the mean electrostatic potential, HSE06's valence-band top lies 0.75 eV below r²SCAN's, and its conduction-band bottom 0.34 eV above r²SCAN's, whose gap is 2.84 eV with the supercell's settings. Unless it is said below, a deep level stays put while those edges move, so its depth changes by that edge's shift.", "The formation energies and levels are from single points in our DFT code with r²SCAN, at the same k-point, on the structures that VASP relaxed: the perfect cell's and the defect's at charges of +2, +1 and 0. The elements' energies are our DFT code's too, as the chemical potentials are. The structures, the spins, the orbitals that decide which states count and the trapped electron's binding are VASP's. So are r²SCAN's own gap and band edges above.", "The level (+2/+1) isn't settled: at a charge of +1, the search for a trapped electron found only one that has at most a quarter of its orbital on any one atom, and whose depth this method can't give. Such a carrier can still be a small polaron that one atom shares with its neighbours. By r²SCAN or r²SCAN+rVV10, with the self-interaction taken out, most that we examined had over two thirds of their orbital on seven atoms. At a charge of 0 the electron has a wide orbital made of the band's own states, so that electron's energy is counted from the conduction-band bottom, and moves with it from r²SCAN to HSE06.", "At a charge of +2, it has 5 O at 2.51 to 2.85 Å and 1 Sr at 2.86 Å, and one Sr atom has moved 2.3 Å away from it. At a charge of 0, with two unpaired electrons and 42% of the atoms' spin on three Ba, it has 5 O at 2.53 to 2.89 Å and 1 Sr at 2.85 Å, and one Sr atom has moved 2.3 Å away from it.", "These energies put the crystal 25 meV per atom above its competing phases of other formulas, which is within the functional's error, so it is taken as level with them, which narrows the chemical potentials' range or fixes them. From its element at 0 K, whatever else that would form, it costs 0.06 eV less.", "No run was made at a negative charge, since the search stops where PBEsol shows no level of the defect's own for more electrons, so such a state isn't ruled out. At charges of +2 and 0, six of the structures began with this Ba exchanged with a nearby Sr. Low-lying results were relaxed at neighbouring charges too. The promising ones were relaxed with r²SCAN too, and were to count only where they lay over 0.05 eV below the best other structure. In VASP's runs with r²SCAN, those led to a lower structure than the rest of the search did, by 0.73 eV at +2 and 1.08 eV at 0. At +2 and 0 this Ba has taken the place of one Sr, and lies 0.56 Å from that site. So the defect is there really Ba on Sr's site, with an interstitial Sr 2.86 Å away. At +2 that Sr has 4 O at 2.30 Å and 2 Sr at 2.76 Å. No barrier between the forms was calculated, so a higher one may persist, with other levels. The distortions that might trap a carrier at +2 were sought only on the Ba and the atoms nearest it, which needn't include the displaced Sr. Once this Ba has the site of one Sr, and that atom lies about 4.1 Å away or more, the two are taken as separate defects, and aren't counted here. In PBEsol such a pair lies below the structure that is counted, by about 0.3 eV at +2, with the Sr 4.4 Å away. So there, and perhaps at other charges, the defect is only metastable. Once it has parted, its energies, levels and stable charges would be those two defects', and not these.", "Where this defect's charge is +2, an atom has left its site, or a carrier lies some way off, so the defect has no clear centre. The size correction's point charge is then put at whichever of several places, among the defect's parts, makes the correction largest. One point charge describes so extended a defect only roughly, so that energy and its levels are less sure.", "These further numbers aren't settled. A state at a charge of +1 isn't counted, since a carrier might trap itself more deeply. If it is counted, then by r²SCAN's own states, at +2, +1 and 0, (+2/+1) lies 0.40 eV below the conduction-band bottom. At a charge of +1 the search for a trapped electron found one that is bound by 0.60 eV, but only 24% of it lies on its leading atom. The distortion that traps the electron costs 0.70 eV, so that its light would peak at 2.62 eV.", "Whether a charge more negative than +1 is stable isn't known, since that turns on an energy that this method can't give.", "These numbers aren't settled, and are only for information. The charges that came out stable are +2 and 0. With the Fermi level at the valence-band top, the formation energy came out at 3.10 eV or less at a charge of +1 and 6.78 eV at 0. A bound isn't a run's energy, but that of the next charge with a weakly bound carrier added. Counted from the valence-band top, the runs put the level (+2/0) at 3.79 eV.", "O₂ is taken as no richer than at 1000 K and 1 bar, and all else is at 0 K. With the Fermi level less than 0.40 eV above the valence-band top its energy is below zero, so it would form until it had pushed the Fermi level back.", "Each charge's spin was chosen at a k-point that splits degenerate levels, and in PBEsol unless another came close there, so a higher one may be the true one. Only its likeliest places were calculated, so a lower one may have been missed. Only the nearest neighbours are listed, so longer bonds may be left out. HSE06 often makes so wide a gap too narrow, by a few tenths of an eV or, in the widest, by over 2 eV, so levels may lie further from one edge or both than is given, and one just inside the true gap may be missed. The edges' error also passes into the formation energies of charged states, and of those with a shallow or localised carrier.", "Another form of this crystal is 4 meV per atom lower, so this one may be unstable to a distortion that this supercell can't hold."]}, "run_times": {"this_property": ["Our DFT code, r²SCAN single point (6 atoms, 72 k-points): 7 s on 4 vCPUs (AMD EPYC).", "Our DFT code, HSE06 single point with band energies (6 atoms, 72 k-points, bands at 1 k-point): 9 s on 16 vCPUs (AMD EPYC).", "Our DFT code, r²SCAN single point with band energies (6 atoms, 243 k-points, bands at 4 k-points): 8 s on 4 vCPUs (AMD EPYC).", "Our DFT code, r²SCAN DFPT Γ-point phonons, permittivity and Born charges with their ground state (6 atoms, 135 k-points, further k-points of its own for the field's response): 19 s on 16 vCPUs (AMD EPYC).", "pydefect, finite-size charge corrections, 26 runs: 2 to 4 s each on 4 vCPUs (AMD EPYC), summing to 81 s.", "Our DFT code, r²SCAN single point, 4 runs (1 k-point): from 20 s (54 atoms) to 33 s (55 atoms, charged cell) on 4 vCPUs (Intel Xeon), summing to 1.9 min.", "Its runs, timed or not, include those on the perfect crystal, and any on an element, but not those behind its hull of competing phases."]}}